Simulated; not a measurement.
{"formula": "HgSb2F12", "space_group": "P-1", "property": "band gap", "method": {"name": "HSE06, without phonons or spin–orbit coupling, but for the values that name the coupling", "program": "dft"}, "notes": ["The change that spin–orbit coupling makes to the gap is from HSE06 made self-consistent with it.", "Coordinates of k are in the reciprocal axes of the conventional cell."], "structure": {"cell": {"a": 5.044, "b": 5.473, "c": 8.618, "alpha": 103.39, "beta": 91.65, "gamma": 113.85}, "sites": [["Hg", "1a", 0, 0, 0], ["Sb", "2i", 0.2473, 0.4754, 0.726], ["F", "2i", 0.1491, 0.7485, 0.2774], ["F", "2i", 0.1897, 0.7218, 0.627], ["F", "2i", 0.23, 0.711, 0.9305], ["F", "2i", 0.3023, 0.2534, 0.5439], ["F", "2i", 0.3249, 0.2648, 0.8604], ["F", "2i", 0.3373, 0.2963, 0.224]], "relaxed_in": "r²SCAN+rVV10", "starting_structure": "a guess, made by putting other elements into another crystal's structure, and relaxing or resizing it with learned potentials"}, "values": {"band_gap_eV": 5.25, "gap_type": "direct", "valence_top_at": "Γ", "conduction_bottom_at": "Γ", "least_direct_gap_eV": 5.25, "band_gap_with_spin_orbit_eV": 5.12, "least_direct_gap_with_spin_orbit_eV": 5.12}, "ground_state": {"method": "r²SCAN+rVV10", "program": "dft", "energy_above_hull_meV_per_atom": 0, "band_gap_eV": 3.76, "band_gap_with_spin_orbit_eV": 3.67, "magnetic_order": "none"}, "notes_on_the_results": {"notes": ["The valence bands are as high at the zone-boundary point k = (0, 0.5, 0), to within 0.01 eV."], "on_the_method": {"known_error": "In our tests on ten ionic halides to which it gave 4 to 6 eV, HSE06 was 1.1 to 2.6 eV narrower than the measured band gap."}}, "run_times": {"this_property": ["HSE06 single point with band energies, 2 runs (15 atoms): 16 s (18 k-points, bands at 1 k-point) and 28 s (30 k-points, bands at 7 k-points) on 16 vCPUs (Intel Xeon).", "HSE06+SOC single point with band energies (15 atoms, 18 k-points, bands at 1 k-point): 2.0 min on 16 vCPUs (Intel Xeon).", "Together these used 43 vCPU-minutes."]}}